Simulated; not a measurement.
{"formula": "Mg2InTaN4", "space_group": "I-42m", "property": "orbital make-up of the electronic states", "method": {"name": "r²SCAN, with Löwdin's projections of the states", "program": "our DFT code", "known_error": "In our tests on 61 crystals, our DFT code and VASP agreed within 0.05 eV on a centre and 1 point on a share nine times in ten, but another choice of orbitals often changes a share by 10 to 60% of itself, and typically moves a centre by 0.1 eV, or by 0.3 for an early metal's d and 0.7 for a metal's p."}, "notes": ["Our DFT code projects the states on free atoms' orbitals, made orthogonal by Löwdin's method, and our own script averages over energy, so counts and shares are approximate.", "A shell's centre is the mean energy of the middle 80% of its filled states, over all its element's atoms, and its marks are the means around their 10% and 90% points. Its count includes its share of the bonds, so a formally empty shell has one too.", "What a shell has below the lowest energy that is counted, as in the 2s bands of N, O and F, is left out, so its count can be short.", "Energies are from the valence-band top, and states are counted down to −12 eV, or −17 for In 5s. A shell may have gaps between its marks, so its centre is a mean and needn't be a level. Weight in a distant band can pull a mark far out, and the centre too.", "The shares of the highest filled and the lowest empty state are means over any states that are degenerate with them. Those within 0.3 eV can differ, since a flatter band nearby can outweigh that state.", "These states are calculated without spin–orbit coupling, which would split In 5p and Ta 5d.", "The remaining notes are on the crystal's structure and ground state.", "The gap in r²SCAN is typically 20 to 30% too narrow, by our tests."], "caution": "Some of these results are doubtful; see the notes after them.", "values": {"filled_shells": {"In 5s": {"electrons_per_atom": 0.8, "centre_eV": -6.21, "lower_mark_eV": -13.5, "upper_mark_eV": -3.0}, "In 5p": {"electrons_per_atom": 1.1, "centre_eV": -2.71, "lower_mark_eV": -5.6, "upper_mark_eV": -0.9}, "Ta 5d": {"electrons_per_atom": 2.9, "centre_eV": -2.68, "lower_mark_eV": -4.6, "upper_mark_eV": -1.4}, "N 2p": {"electrons_per_atom": 4.5, "centre_eV": -1.73, "lower_mark_eV": -3.8, "upper_mark_eV": -0.4}}, "shares_within_0.3_eV_of_the_valence_band_top_percent": {"N 2p": 94, "In 5p": 1, "Ta 5d": 1, "the rest": 4}, "shares_within_0.3_eV_of_the_conduction_band_bottom_percent": {"In 5s": 28, "Ta 5d": 20, "N 2p": 5, "In 5p": 3, "the rest": 44}, "shares_of_the_highest_filled_state_percent": {"N 2p": 97, "the rest": 3}, "shares_of_the_lowest_empty_state_percent": {"In 5s": 26, "Ta 5d": 11, "N 2p": 7, "the rest": 55}}, "structure": {"cell": {"a": 4.803, "c": 9.515}, "sites": [["Mg", "4d", 0, 0.5, 0.25], ["In", "2a", 0, 0, 0], ["Ta", "2b", 0, 0, 0.5], ["N", "8i", 0.2306, 0.2306, 0.3781]], "relaxed_in": "r²SCAN", "starting_structure": "a calculated one from the Alexandria database"}, "ground_state": {"method": "r²SCAN", "program": "our DFT code", "energy_above_hull_meV_per_atom": 66, "magnetic_order": "none"}, "notes_on_the_results": {"notes": ["The rest of the states lies in shells that aren't named, such as most elements' outer s, or in no orbital, as between the atoms. At the conduction-band bottom it is so large that the named shells are a poor description. Most metals' empty p shells aren't projected on, so their neighbours' counts and shares take in part of that weight."]}, "run_times": {"this_property": ["Our DFT code, r²SCAN single point with density of states (8 atoms, 6×6×6 k-mesh, 13×13×13 k-mesh for the density of states): 12 s on 16 vCPUs (AMD EPYC)."]}}